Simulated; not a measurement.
{"formula": "Tm2Au", "space_group": "Pnma", "property": "relaxed structure and formation energy", "method": {"name": "r²SCAN", "program": "our DFT code", "known_error": "On compounds of trivalent lanthanides with 4f in the core in our tests, it missed measured volumes by 1.5% and five formation enthalpies by 0.1 eV per atom on average. Its competing phases and elements may have used one too. Put on one zero, their energies agreed within 0.13 meV per atom in nine of ten, but about one magnetic run in fifty ended in another state."}, "notes": ["A learned potential took the relaxation's first steps, and DFT finished it. No distortion of lower symmetry was looked for, except any that an order of spins or orbitals brings, so the crystal may be unstable against one.", "The values with spin–orbit coupling rest on a further run, with no atom moved. All the others leave it out. The coupling's change in the states at the Fermi level is from a coarse mesh of k-points, which in our tests left it up to 0.06 per eV per atom off.", "The hull is built from a list of measured and predicted phases of these elements, in the same method. Most of those were relaxed by a learned potential and then loosely by DFT, which in a few left the potential's cell as it was.", "The states at the Fermi level are averaged over about 0.1 eV.", "A label such as Tm1 counts that element's sites, in the structure's order.", "Our list of phases has no other structure of this formula, so none was compared.", "Tm is calculated as trivalent, with its 4f electrons held in the core, so their moment and levels are left out. Its PAW file is pslibrary's, regenerated with an added f projector that was set by agreement with VASP.", "Its values with spin–orbit coupling are our DFT code's without it, plus the changes that VASP finds in r²SCAN, since our DFT code can't add it with our PAW files that hold 4f electrons in the core."], "values": {"formation_energy_eV_per_atom": -0.75, "energy_above_hull_meV_per_atom": 0, "band_gap_eV": 0.0, "states_at_fermi_level_per_eV_per_atom": 0.71, "unenhanced_sommerfeld_coefficient_mJ_per_K2_per_mol_of_atoms": 1.68, "density_g_per_cm3": 11.98, "volume_Å3_per_atom": 24.72, "magnetic_order_without_4f_moments": "none", "formation_energy_with_spin_orbit_eV_per_atom": -0.759, "band_gap_with_spin_orbit_eV": 0.0, "states_at_fermi_level_with_spin_orbit_per_eV_per_atom": 0.7, "dimensions_of_bonding": 3, "is_polar": false, "nearest_neighbours_Å": {"Tm–Au": 2.83}, "neighbours": {"Tm1": "5 Au (1 at 2.87, 2 at 3.09 and 2 at 3.57 Å) and 8 Tm at 3.39 to 3.73 Å", "Tm2": "4 Au (1 at 2.83, 1 at 2.88 and 2 at 2.99 Å) and 8 Tm at 3.39 to 3.66 Å", "Au": "9 Tm (7 at 2.83 to 3.09 and 2 at 3.57 Å)"}, "lowest_mixture_of_other_formulas": [{"formula": "Tm5Au2", "space_group": "C2/c", "share_of_atoms": 0.778, "formation_energy_eV_per_atom": -0.601, "structure_is_from": "Alexandria"}, {"formula": "TmAu", "space_group": "Cmcm", "share_of_atoms": 0.222, "formation_energy_eV_per_atom": -0.994, "structure_is_from": "the Materials Project"}], "energy_above_that_mixture_meV_per_atom": -62}, "structure": {"cell": {"a": 6.98, "b": 4.869, "c": 8.729}, "sites": [["Tm", "4c", 0.0129, 0.25, 0.1753], ["Tm", "4c", 0.1473, 0.25, 0.5811], ["Au", "4c", 0.243, 0.25, 0.9026]], "relaxed_in": "r²SCAN", "before_relaxation": {"source": "a calculated one from the Materials Project", "space_group": "Pnma", "cell": {"a": 6.985, "b": 4.869, "c": 8.736}, "sites": [["Tm", "4c", 0.013, 0.25, 0.1761], ["Tm", "4c", 0.1477, 0.25, 0.5812], ["Au", "4c", 0.2431, 0.25, 0.9028]]}}, "notes_on_the_results": {"notes": ["The formation energy is relative to hcp Tm (with weak ferromagnetic 5d moments in r²SCAN; another order or stacking of that metal may lie slightly lower) and fcc Au.", "The relaxed crystal is itself among the listed phases, one from the Materials Project, and the Materials Project or the COD lists a sample in its space group.", "Formation energies here have false steps from one lanthanide to the next. The energy above the hull mostly cancels these steps. These calculations overstate the lanthanides' contraction. In our r²SCAN tests against measured cells, insulators' volumes were typically 2% too large with Pr or Nd and 1 to 2% too small with Dy to Tm, against 0.5% too large with Y, La or Lu.", "No lower state came from starting with parallel or opposed spins.", "In r²SCAN the crystal came out without moments, but a metal with much Tm can have a lower state with weak 5d moments, as the element has. Its formation energy, and any height above the hull, would then be slightly too high."]}, "run_times": {"relaxation_and_ground_state": ["The learned potential PET-OMat, first guess at the structure, which DFT may not use (12 atoms): 13 s on 4 vCPUs (Intel Xeon).", "Our DFT code, r²SCAN single point, 11 runs (12 atoms): from 21 s (120 k-points, light settings) to 58 s (120 k-points, spin-polarised, light settings) on 4 vCPUs (AMD EPYC), summing to 6.9 min.", "Our DFT code, r²SCAN relaxation (12 atoms, 144 k-points, 5 steps): 17 s on 16 vCPUs (AMD EPYC).", "Our DFT code, r²SCAN single point with band energies (12 atoms, 144 k-points, bands at 162 k-points): 17 s on 16 vCPUs (AMD EPYC)."]}}